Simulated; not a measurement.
{"step": "CCN* → CN* + C*", "face": "Rh(211)", "about": "Part of a survey of atoms and small clusters of C, B, Si and P, some with N or O, which a precursor or co-reactant might leave in the thermal atomic layer deposition of Rh on itself. The slab was cut from the crystal at rev-vdW-DF2's lattice (a = 3.811 Å), and is 8.4 Å thick, with its lowest 50% of atoms held. It has (111) terraces three atoms wide, between (100) steps. In rev-vdW-DF2's tests of this slab with Cl, CO and an adatom, a finer k-mesh than the energies' moved an energy of adsorption by up to 0.02 eV (1.3%), a wider cell (where the site was the same) by 0.006 eV (0.4%), and more held layers by 0.03 eV (1.7%), where the percentages are of those energies' mean size. The clean slab has no moment in rev-vdW-DF2, but r²SCAN+rVV10 has a magnetic state that is 2 meV an atom lower, which isn't used.", "method": "Plane-wave PAW DFT in our DFT code. rev-vdW-DF2 made the structures and vibrations, from starts that learned potentials proposed, and r²SCAN+rVV10, optB88-vdW and RPBE are single points on those structures. optB88-vdW is close kin to rev-vdW-DF2, so their agreement shows little, and RPBE has no dispersion, so it binds large fragments too weakly. A star marks what is adsorbed. Each fragment is alone in its cell on a clean face, where a film that grows is crowded and rough. Energies are electronic, with no zero-point energy unless they say so. The slab is Rh72, with its lowest 36 atoms held, in a cell of 1.07 nm² by 25 Å, with a dipole correction. Its k-mesh is 2×2 shifted for structures and 3×3 for energies, which are extrapolated from a Gaussian smearing of 0.2 eV. Each energy had a search for lower electronic states. rev-vdW-DF2's also tested for a magnet, and the other methods have spin only where it found one. Wavenumbers are with the slab held still, so by the reduced mass the stretch of a bond to one of its atoms is too low, by up to about half where that atom is much the lighter. Reactants and products are each at their lowest found, and apart, from runs that aren't among those timed here. Atoms count as bonded within 1.22 times the sum of their covalent radii plus 0.1 Å, and hollows of different stacking aren't told apart.", "search": "The learned potential PET-MAD began 18 scans and 40 guesses with the bonds half made, and refined the lowest, which it also tried at 24 other places. Another learned potential climbed from 32 copies of the lowest tops. DFT tried 3 of the lowest paths, and a lower one may exist. Moves between sites and conformers are taken to be faster than the step. One calculator jumped between all these structures, which is the likely cause of any warning on its trajectory's energy.", "known_errors": ["Against 15 barriers of small molecules on Ru, Rh, Ir and NiAl, derived from measurements (three are those of functionals that match molecular beams, one of them RPBE), the mean absolute error was 0.41 eV (46% of the mean size) in rev-vdW-DF2, 0.50 (55%) in r²SCAN+rVV10, 0.35 (39%) in optB88-vdW and 0.16 (18%) in RPBE. On average rev-vdW-DF2 put the 7 from the gas 0.56 eV (77%) too low, the 5 splittings on the surface 0.29 eV (31%) too low and the 3 recombinations 0.28 eV (22%) too high. In rev-vdW-DF2, 29 differences between them of over 0.2 eV (0.87 on average) were 58% off, and 86% had the right sign. So rev-vdW-DF2 missed our pass mark (0.2 eV and 25%, with differences under 50% off and 85% right in sign). RPBE met it. Trends between faces are barely tested. No measured case had a halogen, a precursor or a large ligand, or was on Mo or a silicide.", "No measured case had B, Si, P, a bare cluster or a C–C scission, and the error in an energy of formation grows with each atom.", "A random 162 steps were searched again on PET-MAD alone, about three times as hard and from another seed. In rev-vdW-DF2 its top was over 0.1 eV lower (about 14% of a typical barrier) in 24, and that much higher in 11. Only 10 of the lower ones were converged saddles that lead to the products, and those were at most 0.5 eV lower.", "As a test of the program alone, VASP made r²SCAN+rVV10 single points on the same structures for 1099 steps of smaller fragments without spin. Its barriers differed from our DFT code's by a mean 0.004 eV (0.6% of their mean size), and by at most 0.03."], "outcome": "The top is a saddle that was converged on DFT's forces, with a negative curvature along its mode. DFT relaxations from its two sides gave the structures before and after it. Those could stop at 0.05 eV/Å, so either may be a shelf and no true minimum.", "top_above_the_reactants_eV": {"rev-vdW-DF2": 0.77, "r²SCAN+rVV10": 0.7, "optB88-vdW": 0.86, "RPBE": 0.85, "range": "0.16 eV, 20% of their mean size (0.16 eV without RPBE)"}, "reaction_energy_eV": {"rev-vdW-DF2": -1.11, "r²SCAN+rVV10": -1.28, "optB88-vdW": -0.97, "RPBE": -0.98, "range": "0.31 eV, 29% of their mean size (0.31 eV without RPBE)", "signs": "agree"}, "rates": {"about": "By transition-state theory, at kT/h over the highest in free energy of the top and the two sides, with no tunnelling, diffusion or count of equivalent paths. Where two fragments meet, a constant is per site, and is to be multiplied by both coverages. The adsorbate's atoms vibrate harmonically on a rigid slab, with imaginary modes and those under 50 cm⁻¹ raised to that, which understates the entropy of what is loosely bound.", "°C": [200, 300, 400], "forward": {"rev-vdW-DF2_zero_point_change_to_the_top_eV": -0.05, "rev-vdW-DF2_prefactor_over_the_top_at_300_°C_per_s": "3.9e+12", "log10_rate_constant_per_s": {"rev-vdW-DF2": [4.8, 6.2, 7.2], "r²SCAN+rVV10": [5.6, 6.8, 7.7], "optB88-vdW": [3.9, 5.5, 6.5], "RPBE": [4.0, 5.5, 6.6], "range": [1.7, 1.3, 1.2], "range_without_RPBE": [1.7, 1.3, 1.2]}}, "backward": {"rev-vdW-DF2_zero_point_change_to_the_top_eV": -0.02, "rev-vdW-DF2_prefactor_over_the_top_at_300_°C_per_s": "7.1e+12", "log10_rate_constant_per_s": {"rev-vdW-DF2": [-7.0, -3.5, -1.1], "r²SCAN+rVV10": [-8.1, -4.4, -1.8], "optB88-vdW": [-6.4, -3.0, -0.7], "RPBE": [-6.5, -3.1, -0.7], "range": [1.7, 1.4, 1.1], "range_without_RPBE": [1.7, 1.4, 1.1]}}}, "in_rev-vdW-DF2": {"apart": {"CCN*": "C to 3 Rh; C to 2 Rh; N to 2 Rh", "C*": "C to 5 Rh", "CN*": "C to 3 Rh; N to 2 Rh"}, "along_the_path": {"before": {"eV_against_the_top_on_the_structures_mesh": -0.63, "parting_C1–C2_Å": 1.42, "bonded": "C to 3 Rh; C to 2 Rh; N to 2 Rh"}, "top": {"eV_against_the_top_on_the_structures_mesh": 0.0, "parting_C1–C2_Å": 1.98, "bonded": "C to 3 Rh (×2); N to 2 Rh"}, "after": {"eV_against_the_top_on_the_structures_mesh": -0.23, "parting_C1–C2_Å": 2.56, "bonded": "C to 3 Rh; C to 4 Rh; N to 2 Rh"}}, "at_the_top": {"bonds_to_the_slab_Å": {"C1–Rh(s)": [1.89, 1.9, 1.99], "C2–Rh(s)": [1.99, 2.09, 2.5], "N3–Rh(s)": [2.06, 2.06]}, "own_bonds_Å": {"C2–N3": 1.29}, "bader_charge_e": -0.98, "bader_charges_e": {"C1": -0.37, "C2": 0.41, "N3": -1.02}, "work_function_eV": {"clean": 5.15, "with_it": 5.33}, "d_band_centre_of_the_bonded_atoms_when_clean_eV": -1.78, "largest_move_of_a_slab_atom_Å": 0.19, "wavenumbers_cm-1": "276i 294 333 376 385 447 514 554 1293", "structure_Å": "C1 0.00 0.00 0.16; C2 -1.97 -0.18 0.15; N3 -2.53 -0.97 1.01; Rh(s) -0.79 -1.02 -1.35; Rh(s) 1.71 -0.15 -0.61; Rh(s) -0.48 1.69 -0.58; Rh(s) -2.92 0.76 -1.32; Rh(s) -4.37 -1.02 0.08; Rh(s) -2.23 -2.78 0.09"}}, "run_times": ["a search for a fragment's poses with the learned potential PET-MAD (75 atoms): 308 s on 16 vCPUs (Intel Xeon).", "a search for a step's saddles with the learned potential PET-MAD (75 atoms): 443 s on 16 vCPUs (AMD EPYC).", "rev-vdW-DF2 search for a saddle and its ends in our DFT code, with the learned potential PET-MAD choosing the steps (75 atoms): 733 s on 16 vCPUs (AMD EPYC).", "rev-vdW-DF2 relaxation of a slab in our DFT code (72 atoms): 34 s on 16 vCPUs (AMD EPYC).", "rev-vdW-DF2 single point on a slab in our DFT code, with a search for lower electronic states, 3 runs (72 to 75 atoms): 25 to 489 s each on 16 vCPUs (AMD EPYC).", "r²SCAN+rVV10 single point on a slab in our DFT code, with a search for lower electronic states, 2 runs (72 to 75 atoms): 122 to 517 s each on 16 vCPUs (AMD EPYC, Intel Xeon).", "optB88-vdW single point on a slab in our DFT code, with a search for lower electronic states, 2 runs (72 to 75 atoms): 38 to 53 s each on 16 vCPUs (AMD EPYC).", "RPBE single point on a slab in our DFT code, with a search for lower electronic states, 2 runs (72 to 75 atoms): 29 to 45 s each on 16 vCPUs (AMD EPYC).", "searches for saddles and their ends with a learned potential, and not DFT (75 atoms): 20 s on one shared H100.", "rev-vdW-DF2 force constants of an adsorbate by finite differences in our DFT code (75 atoms): 327 s on 16 vCPUs (AMD EPYC)."]}